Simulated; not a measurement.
{"formula": "AgMn4S8", "space_group": "F-43m", "property": "band gap", "method": {"name": "HSE06, without phonons or spin–orbit coupling", "program": "dft", "known_error": "In our tests HSE06 and r²SCAN disagreed on which magnets are half-metals, as on Co₂MnSi and Co₂FeSi, and we have no test of one spin's gap against measurement."}, "notes": ["HSE06 exaggerates a metal's splitting of the spins, and can make a half-metal of one that really has no such gap, or no moments.", "The calculation keeps the crystal's symmetry, so it could miss a gap that needs orbitals or charges to order, or atoms to pair.", "The remaining notes are on the crystal's structure and ground state.", "Without a U, r²SCAN can turn an insulating sulfide or selenide with moments into a metal, as r²SCAN did GaV₄S₈ in our tests, though most such metals had no gap in HSE06 either.", "r²SCAN can give a metal moments that are too large, or that the real one lacks, and can choose the wrong order."], "structure": {"cell": {"a": 9.974}, "sites": [["Ag", "4a", 0, 0, 0], ["Mn", "16e", 0.3788, 0.3788, 0.3788], ["S", "16e", 0.1393, 0.1393, 0.1393], ["S", "16e", 0.6163, 0.6163, 0.6163]], "relaxed_in": "r²SCAN", "starting_structure": "a calculated one from the Alexandria database"}, "values": {"band_gap_eV": 0.0, "gap_of_one_spin_eV": 1.81}, "ground_state": {"method": "r²SCAN", "program": "dft", "energy_above_hull_meV_per_atom": 20, "band_gap_eV": 0.0, "magnetic_order": "ferromagnetic"}, "notes_on_the_results": {"notes": ["It is a half-metal in HSE06: the minority spin has a gap of 1.81 eV, with the Fermi level about 0.8 eV above the gap's lower edge.", "In r²SCAN it is a half-metal too."]}, "run_times": {"this_property": ["HSE06 single point with band energies, 2 runs (13 atoms, 4×4×4 k-mesh, bands at 3 k-points, spin-polarised): 55 to 65 s each on 16 vCPUs (AMD EPYC).", "PBEsol+U single point, 6 runs (13 atoms, 2×2×2 k-mesh, spin-polarised): 6 to 8 s each on 4 vCPUs (AMD EPYC), summing to 44 s.", "PBEsol+U search for the lowest filling of the orbitals (13 atoms, 2×2×2 k-mesh, spin-polarised, light settings): 5 s on 4 vCPUs (AMD EPYC).", "Together these used 35 vCPU-minutes."]}}